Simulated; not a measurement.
{"formula": "BaTi(BO3)2", "space_group": "R-3", "property": "point defect", "of": {"defect": "Be on B's site"}, "method": {"name": "r²SCAN supercell at one k-point, searched from several starting structures in PBEsol, relaxed in VASP, given its energies by single points in our DFT code, corrected for its size, and set against HSE06's band edges", "program": "VASP 6.6.1 for the supercells' structures, with our DFT code for their energies, our DFT code for the band edges and the permittivity, and pydefect 0.10.1 for the correction", "known_error": "Twenty-four acceptors' levels were 0.26 eV from measured ones on average, and mostly too deep, and localised holes were up to 0.8 eV too deep; formation energies were 0.5 eV off for Schottky and Frenkel pairs, nearly all in halides, and a like calculation of neutral oxygen vacancies was 0.8 eV off. All those tests but the oxygen vacancies' had VASP's energies for the supercells, and not our DFT code's. The cells weren't relaxed again in our DFT code, which would usually change the energies only slightly. A capture's relaxation and emission peak are more sensitive to that."}, "notes": ["Charges from +3 to −1 were calculated, in a supercell of 80 atoms whose images lie 10.1 Å apart. There, at one mean-value k-point, away from Γ, VASP relaxed 14 defect structures with PBEsol, and then, with r²SCAN, the best at each charge that the defect held. A relaxation stops, often at its first step in the second functional, once it is predicted to gain under 4 meV more in the first or 8 meV in the second, and that gain is counted. One that runs out of steps may have up to 50 meV left. The size correction (after Kumagai and Oba) uses a static permittivity of 15.0 to 17.6 by axis.", "The remaining notes are on the crystal's structure and ground state.", "The gap in r²SCAN is typically 20 to 30% too narrow, by our tests."], "caution": "Some of these results are doubtful; see the notes after them.", "structure": {"cell": {"a": 5.039, "c": 16.418}, "sites": [["Ba", "3a", 0, 0, 0], ["Ti", "3b", 0, 0, 0.5], ["B", "6c", 0, 0, 0.2339], ["O", "18f", 0.0239, 0.4671, 0.9035]], "relaxed_in": "r²SCAN", "starting_structure": "a measured one from the Crystallography Open Database"}, "values": {"host_band_gap_eV": 4.24, "stable_charges": null, "transition_levels": [{"charges": "+2/0", "above_valence_band_eV": null, "below_conduction_band_eV": null}, {"charges": "0/-1", "above_valence_band_eV": null, "below_conduction_band_eV": null}], "formation_energy_with_fermi_level_at_valence_band_top_eV": {"+2": null, "+1": null, "0": 2.2, "-1": 3.23}, "formation_energy_with_fermi_level_in_mid_gap_eV": 1.11, "growth_for_these_energies": {"favours_the_defect": "most", "chemical_potentials_from_elements_at_0_K_eV": {"Be": -4.95, "B": -5.08}, "in_equilibrium_with": ["O₂ gas at 1000 K and 1 bar", "solid BaTiO₃ from the Materials Project", "solid Ba₄Ti₁₃O₃₀ from the Materials Project", "solid BaBe₂(BO₃)₂ from the Materials Project"]}, "unpaired_electrons": {"+2": null, "0": 1, "-1": 0}, "capture_of_a_carrier": {"charge_before": 0, "captures": "electron", "zero_phonon_line_eV": 3.21, "relaxation_energy_eV": 1.26, "mean_phonon_energy_meV": 78, "huang_rhys_factor": 16.2, "classical_barrier_to_nonradiative_capture_eV": 0.75, "emission_peak_if_radiative_eV": 1.95, "emission_width_at_300_K_eV": 0.77}}, "ground_state": {"method": "r²SCAN", "program": "our DFT code", "energy_above_hull_meV_per_atom": 0, "magnetic_order": "none"}, "notes_on_the_results": {"notes": ["The perfect crystal gains by a distortion that a defect or a carrier set off in another calculation, so it is probably unstable at 0 K, and these numbers are for the undistorted form.", "Aligned by the mean electrostatic potential, HSE06's valence-band top lies 0.79 eV below r²SCAN's, and its conduction-band bottom 0.56 eV above r²SCAN's, whose gap is 2.89 eV with the supercell's settings. Unless it is said below, a deep level stays put while those edges move, so its depth changes by that edge's shift.", "The formation energies and levels are from single points in our DFT code with r²SCAN, at the same k-point, on the structures that VASP relaxed: the perfect cell's and the defect's at charges of +2, +1 and −1, and also as the trapped hole distorts it. The elements' energies are our DFT code's too, as the chemical potentials are. The structures, the spins, the orbitals that decide which states count and the relaxation that follows a capture are VASP's. So are r²SCAN's own gap and band edges above, and the energy by which the perfect crystal traps a carrier, which therefore compares only roughly with the energies here.", "At the level (0/−1) the hole is localised on and around one O (one with 1 B, 2 Ba and 1 Ti neighbours). Its energy is taken from the orbital that it empties, in the distorted cell with that orbital filled, since r²SCAN would spread it out, and moves with the valence-band top from r²SCAN to HSE06.", "At a charge of −1, it has 3 O at 1.51 Å, where B had 3 O at 1.37 Å. At a charge of +2, with one unpaired electron and 77% of the atoms' spin on two O, it has 4 O at 1.49 to 1.71 Å, where B had 3 O at 1.37 Å, and lies 1.0 Å off the site, and 3 O atoms have moved 0.8 to 0.9 Å off their sites, and two O have formed a bond of 1.37 Å. At a charge of 0 the defect has the localised hole. 51% of its orbital is on one O, with 33% in all on two more O nearby. The first O's bond to B, of 1.36 Å, lengthens by 0.01 Å, its bond to Ti, of 1.96 Å, lengthens by 0.18 Å, and its 2 bonds to Ba, of 2.73 to 3.22 Å, lengthen by between 0.04 and 0.10 Å.", "At a charge of 0 the defect can capture an electron from the conduction-band bottom, which frees 3.21 eV. The atoms then move, by 3.9 amu^½ Å in mass-weighted distance, and give 1.26 eV to phonons, so the emission peaks at 1.95 eV. Of that relaxation, 0.42 eV is the correction for the cell's size, mostly for the ions' polarisation beyond it. The motion and its forces are only those within the cell. By the forces that set off that motion, the phonons' mean energy is 78 meV, and so the Huang–Rhys factor is 16. That makes the band 0.74 eV wide at half its height in the cold, and 0.77 eV at 300 K. The two states' parabolas cross 0.75 eV up, which is the classical barrier to capture without light. Any error in HSE06's gap passes into these energies. Stiff modes rule the phonons' mean energy, so the Huang–Rhys factor is a lower bound. The electron is taken from its band's edge, though by this method it first traps itself in this crystal, by 0.65 eV, which would lower the zero-phonon line by as much. In our tests in GaN, this method's emission peaks were 0.15 to 0.9 eV too low.", "By this method a hole also traps itself in the perfect crystal, by 0.59 eV, so no more than the rest of its depth binds it to the defect.", "O₂ is taken as no richer than at 1000 K and 1 bar, and all else is at 0 K. With the Fermi level less than 1.00 eV below the conduction-band bottom its energy is below zero, so it would form until it had pushed the Fermi level back.", "By this method, the last hole at a charge of +2 is bound hardly more deeply, if at all, than one that traps itself in the perfect crystal, which gains 0.59 eV with its self-interaction avoided. So it may belong or pass to the host, and that charge may not be stable. Only the nearest neighbours are listed, so longer bonds may be left out. In such a compound of Ti, HSE06's gap may be too wide as well as too narrow, and the levels' depths err with it. The edges' error also passes into the formation energies of charged states, and of those with a shallow or localised carrier.", "With two or more holes, this defect may have a lower structure than the search found, since two O atoms can then bond, and not every pair was tried. So the values that this is likeliest to change aren't given, and the others are for the structures that were found."]}, "run_times": {"this_property": ["Our DFT code, r²SCAN single point, 6 runs: from 4 s (10 atoms, 81 k-points) to 56 s (80 atoms, 1 k-point, spin-polarised, charged cell) on 4 vCPUs (Intel Xeon), summing to 2.8 min.", "Our DFT code, HSE06 single point with band energies (10 atoms, 81 k-points, bands at 1 k-point): 4.9 min on 16 vCPUs (AMD EPYC).", "Our DFT code, r²SCAN single point with band energies (10 atoms, 196 k-points, bands at 4 k-points): 7 s on 4 vCPUs (AMD EPYC).", "Our DFT code, r²SCAN DFPT Γ-point phonons, permittivity and Born charges with their ground state (10 atoms, 162 k-points, further k-points of its own for the field's response): 4 s on one H100 GPU.", "pydefect, finite-size charge corrections, 21 runs: 2 to 4 s each on 4 vCPUs, summing to 50 s.", "Our DFT code, r²SCAN single point with band energies (10 atoms, 196 k-points, bands at 18 k-points): 24 s on 4 vCPUs (Intel Xeon).", "Its runs, timed or not, include those on the perfect crystal, and any on an element, but not those behind its hull of competing phases."]}}